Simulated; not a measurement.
{"formula": "CsLiZn2Cl6", "space_group": "C2/c", "property": "band gap", "method": {"name": "HSE06, without phonons or spin–orbit coupling, but for the values that name the coupling", "program": "dft"}, "caution": "The crystal's structure or ground state is in some doubt; see the notes after the results.", "values": {"band_gap_eV": 5.61, "gap_type": "direct", "valence_top_at": "Γ", "conduction_bottom_at": "Γ", "least_direct_gap_eV": 5.61, "band_gap_with_spin_orbit_eV": 5.61}, "structure": {"cell": {"a": 13.348, "b": 12.677, "c": 6.439, "beta": 104.36}, "sites": [["Cs", "4e", 0, 0.1228, 0.25], ["Li", "4e", 0, 0.7264, 0.25], ["Zn", "8f", 0.2161, 0.4272, 0.2435], ["Cl", "8f", 0.0665, 0.364, 0.0567], ["Cl", "8f", 0.1293, 0.1317, 0.7934], ["Cl", "8f", 0.222, 0.4033, 0.604]], "relaxed_in": "r²SCAN+rVV10", "starting_structure": "a calculated one from the Alexandria database"}, "ground_state": {"method": "r²SCAN+rVV10", "program": "dft", "energy_above_hull_meV_per_atom": 64, "band_gap_eV": 4.69, "magnetic_order": "none"}, "notes_on_the_results": {"notes": ["Spin–orbit coupling doesn't change the gap in r²SCAN on this structure, and so is taken not to change HSE06's.", "The remaining notes are on the crystal's structure and ground state.", "The crystal's relaxation moved far from the starting structure."], "on_the_method": {"known_error": "In our tests on ten ionic halides to which it gave 4 to 6 eV, HSE06 was 1.1 to 2.6 eV narrower than the measured band gap."}}, "run_times": {"this_property": ["HSE06 single point with band energies (20 atoms, 12 k-points, bands at 3 k-points): 13 s on 16 vCPUs (AMD EPYC).", "r²SCAN single point (20 atoms, 24 k-points): 10 s on 4 vCPUs (AMD EPYC).", "r²SCAN single point (20 atoms, 75 k-points): 5 s on 16 vCPUs (AMD EPYC).", "r²SCAN single point with band energies (20 atoms, 24 k-points, bands at 49 k-points): 8 s on 16 vCPUs (AMD EPYC).", "r²SCAN single point with band energies (20 atoms, 24 k-points, bands at 5 k-points): 10 s on 4 vCPUs (AMD EPYC).", "r²SCAN+SOC single point with band energies (20 atoms, 24 k-points, with a search for the band edges over many further k-points): 14 s on 16 vCPUs (AMD EPYC).", "Together these used 12 vCPU-minutes.", "Of these, the runs added for a study of the band edges with spin–orbit coupling (methods run: r²SCAN, r²SCAN+SOC) used 8.5 vCPU-minutes.", "A calculation may also rest on runs that weren't added for it."]}}